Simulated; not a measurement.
{"formula": "MnSnMoO6", "space_group": "P4_2nm", "property": "phonon spectrum", "method": {"name": "harmonic phonons by finite displacements in r²SCAN+U", "program": "Our DFT code for the forces and phonopy 4.13 for the interpolation, with our own scripts for the force constants and sums", "known_error": "In our tests of r²SCAN, 11 of 136 crystals with a measured structure had an imaginary mode, and in 7 crystals whose lowest mode was at 20i to 73i cm⁻¹, VASP's lay within 9 cm⁻¹ of it."}, "notes": ["The force constants are from frozen waves at 6 distinct wavevectors, on a superlattice that is at least 9 Å across.", "The LO–TO splitting is from Born charges and ε∞ found by perturbation theory in our DFT code with PBEsol+U, on the crystal as relaxed in PBEsol+U, with a U of 3.9 eV on Mn and 4.38 eV on Mo, so the longitudinal modes and the highest frequency are less sure than the rest.", "The zone's boundary is listed only where a wave doubles the cell.", "The dispersion's lines are in the reciprocal axes of the conventional cell, and run from Γ up to the wave that doubles the primitive cell. A point with * is interpolated, which is least sure for the lowest branches, and can make a real mode imaginary. At ζ = 0 the longitudinal modes have their shift for that direction. On a superlattice under 10 Å across, a low mode with * can be off by half or more, as one was in our test of HfVGe.", "A negative frequency is an imaginary one.", "The values leave out spin–orbit coupling.", "The remaining notes are on the crystal's structure and ground state.", "The gap in r²SCAN+U may be too narrow, but a U on Mo or W can also open a gap in a crystal that is really a metal.", "r²SCAN+U can choose the wrong magnetic order, or give one to a crystal that really has none."], "caution": "Some of these results are doubtful; see the notes after them.", "structure": {"cell": {"a": 4.595, "c": 9.543}, "sites": [["Mn", "2a", 0, 0, 0], ["Sn", "2a", 0, 0, 0.3335], ["Mo", "2a", 0, 0, 0.6673], ["O", "4c", 0.1909, 0.1909, 0.8275], ["O", "4c", 0.2012, 0.2012, 0.5035], ["O", "4c", 0.2068, 0.2068, 0.1668]], "relaxed_in": "r²SCAN+U (U = 1.7 eV on Mn and 2.7 eV on Mo)", "starting_structure": "a calculated one from the Alexandria database"}, "values": {"has_imaginary_modes": true, "most_imaginary_frequency_cm-1": -89, "most_imaginary_at": "Z", "highest_frequency_cm-1": 800, "optical_frequencies_at_gamma_cm-1": [-56, -56, 113, 113, 138, 149, 149, 168, 215, 237, 253, 253, 256, 265, 265, 274, 280, 286, 286, 304, 304, 320, 320, 320, 350, 353, 353, 379, 404, 412, 451, 451, 476, 476, 493, 493, 505, 505, 525, 525, 543, 553, 600, 600, 620, 643, 643, 658, 671, 783, 800], "frequencies_at_zone_boundary_cm-1": {"Z": [-89, -89, 68, 68, 109, 109, 136, 136, 167, 167, 172, 172, 221, 221, 223, 223, 278, 278, 296, 296, 304, 304, 307, 307, 317, 317, 321, 321, 346, 346, 402, 402, 458, 458, 466, 466, 492, 492, 509, 509, 524, 524, 545, 545, 598, 598, 617, 617, 643, 643, 667, 667, 794, 794], "M": [-85, -85, 95, 95, 120, 120, 126, 126, 137, 137, 234, 234, 235, 235, 259, 259, 264, 264, 277, 277, 287, 287, 318, 318, 319, 319, 332, 332, 360, 360, 407, 407, 414, 414, 468, 468, 475, 475, 484, 484, 512, 512, 523, 523, 527, 527, 639, 639, 646, 646, 744, 744, 774, 774], "A": [-70, -70, 88, 88, 130, 130, 143, 143, 167, 167, 214, 217, 219, 219, 250, 250, 258, 260, 271, 271, 275, 278, 317, 318, 320, 320, 331, 342, 387, 387, 404, 404, 411, 420, 466, 468, 473, 473, 476, 476, 506, 518, 522, 522, 531, 531, 636, 642, 645, 645, 743, 746, 768, 777], "X": [111, 111, 144, 144, 166, 166, 172, 172, 176, 176, 185, 185, 221, 221, 227, 227, 253, 253, 272, 272, 294, 294, 309, 309, 318, 318, 323, 323, 348, 348, 394, 394, 435, 435, 467, 467, 484, 484, 499, 499, 517, 517, 545, 545, 584, 584, 630, 630, 662, 662, 737, 737, 777, 777], "R": [115, 115, 136, 136, 159, 159, 175, 175, 185, 185, 195, 195, 207, 207, 238, 238, 246, 246, 264, 264, 285, 285, 294, 294, 299, 299, 355, 355, 377, 377, 378, 378, 428, 428, 468, 468, 485, 485, 493, 493, 523, 523, 546, 546, 584, 584, 630, 630, 663, 663, 742, 742, 771, 771]}, "dispersion_cm-1": {"(ζ, 0, 0)": {"ζ = 0": [-56, 0, 0, 0, 80, 113, 138, 148, 149, 168, 184, 215, 237, 253, 255, 256, 265, 274, 275, 280, 286, 299, 304, 312, 319, 320, 346, 350, 353, 366, 379, 404, 412, 451, 451, 476, 487, 493, 493, 505, 506, 525, 543, 553, 598, 600, 600, 620, 643, 658, 671, 727, 783, 800], "ζ = 1/4*": [61, 99, 106, 115, 124, 133, 140, 156, 163, 173, 193, 217, 218, 229, 240, 241, 259, 275, 282, 289, 290, 299, 304, 306, 316, 318, 333, 334, 338, 370, 377, 409, 423, 440, 452, 475, 485, 491, 494, 498, 510, 524, 543, 552, 588, 598, 611, 621, 652, 671, 685, 743, 778, 794], "ζ = 1/2": [111, 111, 144, 144, 166, 166, 172, 172, 176, 176, 185, 185, 221, 221, 227, 227, 253, 253, 272, 272, 294, 294, 309, 309, 318, 318, 323, 323, 348, 348, 394, 394, 435, 435, 467, 467, 484, 484, 499, 499, 517, 517, 545, 545, 584, 584, 630, 630, 662, 662, 737, 737, 777, 777]}, "(ζ, ζ, 0)": {"ζ = 0": [-56, 0, 0, 0, 80, 113, 138, 148, 149, 168, 184, 215, 237, 253, 255, 256, 265, 274, 275, 280, 286, 299, 304, 312, 319, 320, 346, 350, 353, 366, 379, 404, 412, 451, 451, 476, 487, 493, 493, 505, 506, 525, 543, 553, 598, 600, 600, 620, 643, 658, 671, 727, 783, 800], "ζ = 1/4*": [-30, 88, 96, 115, 130, 144, 145, 163, 171, 185, 188, 190, 227, 233, 242, 244, 257, 262, 280, 288, 290, 298, 300, 306, 311, 320, 324, 338, 346, 376, 379, 411, 424, 429, 468, 475, 485, 485, 487, 501, 515, 518, 529, 535, 557, 585, 624, 633, 642, 665, 713, 755, 763, 800], "ζ = 1/2": [-85, -85, 95, 95, 120, 120, 126, 126, 137, 137, 234, 234, 235, 235, 259, 259, 264, 264, 277, 277, 287, 287, 318, 318, 319, 319, 332, 332, 360, 360, 407, 407, 414, 414, 468, 468, 475, 475, 484, 484, 512, 512, 523, 523, 527, 527, 639, 639, 646, 646, 744, 744, 774, 774]}, "(0, 0, ζ)": {"ζ = 0": [-56, -56, 0, 0, 0, 113, 113, 138, 149, 149, 168, 215, 237, 253, 253, 255, 265, 265, 275, 280, 286, 286, 304, 304, 319, 319, 321, 350, 353, 353, 379, 412, 451, 451, 476, 476, 491, 493, 505, 505, 525, 525, 535, 553, 591, 600, 601, 620, 643, 643, 658, 675, 786, 800], "ζ = 1/4*": [-79, -79, 52, 52, 70, 114, 114, 146, 158, 158, 175, 195, 209, 237, 237, 255, 275, 275, 276, 289, 289, 302, 304, 304, 318, 318, 325, 335, 350, 350, 389, 410, 453, 453, 472, 472, 491, 493, 507, 507, 524, 524, 538, 551, 594, 600, 607, 620, 643, 643, 661, 673, 789, 798], "ζ = 1/2": [-89, -89, 68, 68, 109, 109, 136, 136, 167, 167, 172, 172, 221, 221, 223, 223, 278, 278, 296, 296, 304, 304, 307, 307, 317, 317, 321, 321, 346, 346, 402, 402, 458, 458, 466, 466, 492, 492, 509, 509, 524, 524, 545, 545, 598, 598, 617, 617, 643, 643, 667, 667, 794, 794]}}, "density_of_states": {"bin_width_cm-1": 50, "percent_of_modes": [0, 3, 8, 8, 9, 11, 12, 5, 5, 10, 9, 3, 5, 3, 3, 4, 0], "percent_imaginary": 0.9}, "mean_frequency_cm-1": null, "zero_point_energy_meV_per_atom": null, "vibrational_entropy_J_per_K_mol_atoms": null, "isochoric_heat_capacity_J_per_K_mol_atoms": null}, "ground_state": {"method": "r²SCAN+U", "program": "our DFT code", "energy_above_hull_meV_per_atom": 69, "magnetic_order": "ferromagnetic"}, "notes_on_the_results": {"notes": ["There are imaginary modes at 4 of the 6 wavevectors that were calculated. The lowest calculated mode is 89i cm⁻¹ at Z. It has 61% of its kinetic energy on O, 19% on Mo and 14% on Sn, and moves the atoms mostly perpendicular to c. O moves furthest. So the crystal would distort at 0 K, unless zero-point motion prevents it. Heat can make such a structure stable, which harmonic phonons can't show.", "The optical frequencies at Γ are without the shift of the longitudinal modes, which takes none above the highest.", "The sums over the modes don't count as values, since they need every mode to be real. With every imaginary mode, which is 0.9% of all, taken as a real one of the same size, the sums over the zone give a mean frequency of 376 cm⁻¹, a zero-point energy of 69.9 meV per atom, and at 298 K an entropy of 17.7 and a heat capacity of 18.7 J/(K·mol of atoms).", "The forces are those of its calculated ferromagnetic order at 0 K."]}, "run_times": {"this_property": ["Our DFT code, r²SCAN+U single point, 75 runs (spin-polarised): from 64 s (18 atoms, 512 k-points) to 9.5 min (36 atoms, 256 k-points) on 16 vCPUs (Intel Xeon), summing to 6.7 h.", "Our DFT code, PBEsol+U single point, 6 runs (18 atoms, spin-polarised): from 9 s (32 k-points, light settings) to 35 s (256 k-points) on 4 vCPUs (Intel Xeon), summing to 1.9 min.", "Our DFT code, PBEsol+U search for the lowest filling of the orbitals, 2 runs (18 atoms, 16 k-points, spin-polarised, light settings): 8 to 25 s each on 4 vCPUs (Intel Xeon).", "Our DFT code, PBEsol+U relaxation (18 atoms, 100 k-points, spin-polarised, 5 steps): 18 s on 16 vCPUs (Intel Xeon).", "Our DFT code, PBEsol+U single point with band energies (18 atoms, 192 k-points, bands at 73 k-points, spin-polarised): 23 s on 16 vCPUs (Intel Xeon).", "Our DFT code, PBEsol+U single point with band energies (18 atoms, 192 k-points, bands at 20 k-points, spin-polarised): 43 s on 4 vCPUs (Intel Xeon).", "Our DFT code, PBEsol+U DFPT permittivity and Born charges with their ground state (18 atoms, 192 k-points, further k-points of its own for the field's response, spin-polarised): 98 s on 16 vCPUs (Intel Xeon).", "phonopy, phonon spectrum and thermal properties from given force constants (18 atoms): 3 s on 4 vCPUs (AMD EPYC).", "phonopy, phonon density of states from given force constants (18 atoms): 2 s on 4 vCPUs (AMD EPYC).", "phonopy, phonon dispersion from given force constants (18 atoms): 2 s on 4 vCPUs (AMD EPYC).", "Together these used 108 vCPU-hours."]}}